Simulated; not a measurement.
{"formula": "Pb2CoWO6", "space_group": "C2/m", "property": "band gap", "method": {"name": "HSE06, without phonons or spin–orbit coupling, but for the values that name the coupling", "program": "dft", "known_error": "In our tests on 44 magnetic insulators of 3d metals, HSE06 missed the measured gap, mostly an edge of absorption, by 0.7 eV on average, and was usually too wide."}, "notes": ["Whether the gap is direct is judged in the zone of the magnetic cell, which is twice as large as the crystal's primitive cell and folds its bands.", "Excitations within a partly filled d shell can absorb light far below this gap.", "That is with the moments along c, and is only an estimate, since a magnet's band edges may be other states in the two methods.", "The remaining notes are on the crystal's structure and ground state.", "r²SCAN+U can choose the wrong magnetic order, or give one to a crystal that really has none."], "structure": {"cell": {"a": 9.746, "b": 5.647, "c": 5.71, "beta": 125.49}, "sites": [["Pb", "4i", 0.25, 0, 0.7391], ["Co", "2a", 0, 0, 0], ["W", "2d", 0, 0.5, 0.5], ["O", "4i", 0.2623, 0, 0.2042], ["O", "8j", 0.034, 0.2596, 0.2976]], "relaxed_in": "r²SCAN+U (U = 2.3 eV on Co and 3 eV on W)", "starting_structure": "a calculated one from the Materials Project"}, "values": {"band_gap_eV": 2.94, "gap_type": "indirect", "least_direct_gap_eV": 3.13, "band_gap_with_spin_orbit_eV": 2.91, "sizes_of_the_largest_moments_within_atomic_spheres_μB": {"Co": 2.65}}, "ground_state": {"method": "r²SCAN+U", "program": "dft", "energy_above_hull_meV_per_atom": 19, "band_gap_eV": 2.32, "band_gap_with_spin_orbit_eV": 2.29, "magnetic_order": "antiferromagnetic"}, "notes_on_the_results": {"notes": ["The gap with spin–orbit coupling is HSE06's, less the 0.03 eV that the coupling takes from the gap in r²SCAN+U on this structure."]}, "run_times": {"this_property": ["HSE06 single point with band energies (20 atoms, 30 k-points, bands at 5 k-points, spin-polarised): 72 s on 16 vCPUs (AMD EPYC)."]}}